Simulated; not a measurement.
{"film": "amorphous InGaZnO₄ (cooled at 270 K/ps)", "defect": "a doubly ionised oxygen vacancy", "series": "Oxygen vacancies in whole cells of amorphous In–Ga–Zn oxides, from film to film", "method": "Plane-wave PAW DFT in our DFT code, at the one k-point (¼, ¼, ¼) and at the film's own fixed lattice. r²SCAN found the structures, with the middle of a smooth cutoff at 330 eV in the searches and then at 540 eV. HSE06, DD-PBE0 and HISS are single points at those structures, at 510 eV. DD-PBE0 has 1/ε∞ = 0.279 of exact exchange, by the film's calculated ε∞, and HISS is a double range-separated hybrid. An even number of electrons was relaxed without spin, and then tested for a lower magnetic state in r²SCAN, but not in the hybrids. \"HSE06, relaxed\" has each structure converged again in HSE06. The search alone was at the k-point (½, ½, ½). A site is named by the metals about its O in the perfect film. A vacancy's site is the O's place that is left over when all O are matched to those by the least movement. The vacancy was relaxed at every O, and again with each near O halfway into it. Further starts came from a learned potential, which relaxed nine hard shakes at every O, and annealed the 16 lowest sites for 16 ps at up to 900 K. The neutral vacancy was relaxed at every O and about the lowest ionised forms, with metals drawn together, but had no anneal of its own, which may raise the level. A neutral form counts only if it keeps its electrons, though one that gives them to the conduction band may lie lower. A minimum or a hop wasn't kept if its atoms that move over 0.5 Å (16 or more, for a neutral form) form a chain across the cell, and so join their own images. A glass can relax for good when it's disturbed. So at low or limiting minima the defect was undone and the film relaxed, and any gain of over 0.05 eV was added back there, and at each minimum that is nearer to that film than to the first. That test can miss a gain, so a low site may still owe some of its depth to one. It can also find a gain that a form hadn't taken, which puts that form too high. A vacancy's O was put back in its own place and in other holes, 24 of them for the lowest sites. A minimum's chain across the cell was counted from the first film. But once the search had ended, up to two refused minima of charge +2 were tested further, if they lay over 0.05 eV under the lowest and had no chain as counted from a film that had relaxed for good. Each was kept if it stayed that low after more tests for a gain, and also after allowing for its change against plain vacancies in a cell four times as large. A gain that those tests found was also added back at any kept minimum that is nearer to its film than to every earlier one. The table's energies are r²SCAN single points at 540 eV on the search's structures. An O's lowest minimum may also be one that the search for hops came upon, and the low sites were searched hardest. The cell's lowest were relaxed again at 540 eV. A linear fit of ours, of the hybrids' energies to interatomic distances, then picked any further minima of charge +2 that a hybrid might put under the lowest, and up to three of those were converged too. One was passed over if it lay in another relaxed film, or if its own or a neighbour's undoing showed a gain in r²SCAN, or by that fit one of over half its depth in a hybrid. No value is the fit's. A formation energy has the Fermi level at the same method's conduction edge, with the atoms at rest, counts O from ½O₂ and H from ½H₂, and has Kumagai and Oba's correction for a charge's images, as the mean over the cell's converged structures at that charge. The level is the Fermi level at which the lowest forms that were found at the two charges tie, wherever they lie in the cell. It's counted from that edge, so one in the gap is negative. Lengths, charges and harmonic wavenumbers are r²SCAN's. In, Ga and Zn count as bonded to O within 2.65, 2.35 and 2.5 Å, and to H within 2.45, 2.2 and 2.25. A bond to O is broken or made if it passes that by 0.15 Å on both sides.", "film's_making": "The film is modelled by 8 cubic, periodic and stoichiometric cells of 168 atoms, with no surface and no hydrogen of their own. A learned potential cooled each from a melt, at 270 K/ps from 1,900 to 700 K, at no pressure. r²SCAN relaxed the cells to zero pressure, though a cube keeps a shear stress of about 1 GPa, and aged them: it put a vacancy (neutral, and +2) or a proton at each O, or a hydride beside each metal atom, relaxed, undid that and relaxed again, and kept any form that was over 0.04 eV lower with no O–O or metal–metal bond. A wider search can still find lower ones. A sputtered or ALD film isn't made so, and its structure may differ.", "known_errors": "In six cells of different compositions, r²SCAN's search for the ionised vacancy went on with more starts at every O, about 65% more hops and a longer anneal at 1,000 K, which lowered the lowest site in two, by 0.05 and 0.15 eV (2 and 10% of the long-range barrier). None of those cells was of lowered density. A minimum that is nearer to several relaxed films than to the first takes the greatest of their gains, which may be too much. At the search's own sites every method takes r²SCAN's gain, which the lowest has in about a third of the cells. Some of a site's depth in a hybrid may be a gain of the film's that r²SCAN lacks. The remaining tests were of defects at single sites in such films. Forms in five compositions were relaxed again in cells eight times as large, in r²SCAN at the lower cutoff and with no new search. Some bare vacancies then gave their electrons to the band, and fell by 0.4 to 1.5 eV (30% of r²SCAN's gap or more), so the small cell can hold forms that a film wouldn't. They were all three neutral ones whose filled level lay within 0.3 eV of the conduction edge, three of 13 from there to 0.7, and seven of nine at +1 within 0.6, but none of 13 deeper forms. With electrons kept at the defect, 39 levels moved by 0.05 eV (root mean square; 4% of that gap), and 81 formation energies by 0.06, but 20 others, in which more than five atoms move over 0.5 Å, by 0.18 (15%). At the same structures, 16 r²SCAN levels differed in VASP by 0.04 eV, and 40 formation energies by 0.07 (root mean squares; 3 and 5% of the gap). From each method's conduction edge, 29 levels lay on average 0.57 eV higher in r²SCAN than in the RPA with G₀W₀'s edge, and 0.40 higher in HSE06 (19 and 14% of G₀W₀'s gap). DD-PBE0's and HISS's differed from the RPA's by 2 and 5% of it (root mean squares), though their gaps are 17% wider.", "lab_check": "We found no measured thermodynamic level or formation energy of this defect in an amorphous film, so those and their trends with composition are unchecked. In crystalline ZnO, each method makes the vacancy deep, with no stable +1 charge, as is observed. Its filled level's depth there was 32% (1.0 eV) less than its absorption peak's energy in HSE06, which misses our bar of 0.8 eV, and 9 to 11% less in DD-PBE0 and HISS. With no bar set, 53 neutral vacancies' filled levels in amorphous InGaZnO₄ were compared with the mean optical depths of states in two sorts of transistor, which were put down to vacancies only by comparison with DFT. On average HSE06's were 17 and 31% too shallow, DD-PBE0's 36 and 13% too deep, and HISS's within 15%. HSE06's gap of amorphous InGaZnO₄ is 21% under measured ones, and DD-PBE0's and HISS's are 8 to 9% over.", "cell": {"name": "cell 7", "atoms": "In24 Ga24 Zn24 O96", "side_Å": 12.9, "film's_density_g/cm³": 5.75, "defects_per_cm³": "5e+20"}, "table_in_r²SCAN": {"columns": "the O that was taken out and its metals; after a plain relaxation, the O whose place is vacant, the furthest move of an atom in Å and the energy; and the energy of the lowest minimum that was found with the first O's place vacant. Energies are in eV, over the table's lowest.", "rows": ["72 GaZn3 72 1.1 1.66 1.66", "73 In2Ga2 73 0.5 1.63 1.55", "74 Ga2Zn 74 1.1 3.06 2.56", "75 InGaZn2 75 0.8 2.92 2.92", "76 InGa2Zn 76 0.8 2.40 2.37", "77 In2GaZn 77 0.9 2.50 1.60", "78 InGaZn 78 1.2 2.97 2.86", "79 Ga2Zn2 79 1.0 2.68 2.68", "80 In2GaZn 80 1.0 1.16 1.02", "81 In3Zn 162 2.4 1.14 1.51", "82 In2GaZn 82 0.5 1.41 1.11", "83 InGaZn 83 1.4 1.47 1.47", "84 InZn3 84 1.2 1.10 1.01", "85 In2Zn2 85 1.2 1.67 1.67", "86 InGaZn 86 1.3 1.99 1.49", "87 In2Ga 87 1.0 1.52 0.71", "88 In2Ga 88 0.5 2.70 2.63", "89 In2Ga 89 1.1 3.34 3.34", "90 In2GaZn 90 1.1 1.38 1.33", "91 In3Ga 91 1.5 2.20 2.20", "92 In3Zn 92 0.5 2.07 2.07", "93 InZn3 93 0.4 1.88 1.57", "94 Ga2Zn 94 1.1 2.77 2.77", "95 InGaZn 95 1.2 2.58 2.06", "96 InGaZn 96 0.8 1.56 1.50", "97 InZn3 97 1.1 1.38 1.36", "98 In3Ga 98 0.8 1.84 1.84", "99 InGaZn2 99 0.5 1.80 1.55", "100 Ga3 100 0.6 2.07 1.25", "101 In2Ga2 101 0.5 2.89 2.89", "102 In3Zn2 102 0.4 1.23 1.11", "103 Ga2Zn2 103 1.2 1.21 1.21", "104 InGaZn 104 1.4 1.79 1.49", "105 Ga3 139 2.1 0.55 1.93", "106 In2Ga 106 1.2 2.02 1.36", "107 InGaZn2 107 1.1 2.16 2.09", "108 InGa2Zn 108 1.2 1.68 1.49", "109 In2Ga 109 0.7 4.26 4.26", "110 InGaZn2 110 0.4 1.52 1.36", "111 In3Zn 111 1.0 1.45 1.15", "112 GaZn2 112 1.2 2.35 2.29", "113 In2Ga 113 0.5 1.87 1.87", "114 GaZn3 99 1.8 1.57 2.53", "115 InGa2Zn 136 1.4 1.20 none", "117 GaZn2 117 1.1 1.82 1.77", "118 Ga2Zn 118 1.1 2.41 1.60", "119 InGaZn2 119 0.7 1.68 1.68", "120 Ga2Zn 120 0.6 3.55 3.55", "121 In2Zn2 121 0.6 2.39 1.39", "122 Ga2Zn 122 1.1 1.99 1.99", "123 In4 123 1.2 1.17 0.90", "124 In2Ga 124 0.9 3.36 3.36", "125 In2Ga 125 1.5 1.77 1.77", "126 InGaZn2 126 0.8 2.31 2.13", "127 In3Zn2 127 0.5 1.49 1.36", "128 InGa2 128 1.0 1.95 1.95", "129 InZn2 129 0.7 1.75 1.73", "130 GaZn2 130 1.1 0.76 0.23", "131 In3Zn 131 0.4 1.39 1.39", "132 InZn3 132 1.0 3.02 2.88", "133 InGaZn2 133 0.9 1.38 1.18", "134 In2Ga 134 0.7 1.70 0.74", "135 InGaZn 135 1.2 1.76 1.76", "136 In2Ga 136 1.1 0.83 0.80", "137 In2Zn2 137 1.1 1.53 0.98", "138 In2GaZn 138 0.6 3.62 3.62", "139 Ga2Zn 139 0.8 0.55 0.55", "140 In2Zn2 140 0.9 1.47 0.58", "141 InGa2Zn 141 0.7 3.12 2.85", "142 Ga2Zn 119 1.8 2.32 3.18", "143 InGa2 143 1.2 2.31 2.31", "144 In2GaZn 144 1.1 0.74 0.43", "145 In2GaZn 145 1.4 1.72 1.54", "146 In2Ga 113 2.0 2.16 none", "147 InGaZn2 147 1.4 1.74 1.61", "148 InGa2Zn 139 2.3 0.55 0.87", "149 InGa2 100 1.6 1.41 2.51", "150 In2GaZn 150 1.1 1.67 1.55", "151 InZn3 151 1.1 1.36 1.25", "152 In2GaZn 152 0.7 2.63 1.73", "153 Ga2Zn 162 1.6 0.38 0.19", "154 InGaZn 154 1.3 0.89 0.83", "155 In3Zn 155 1.1 1.19 0.61", "156 In2Ga 156 0.9 1.45 1.45", "157 InGaZn 157 0.9 2.60 2.60", "158 Ga2Zn 158 1.3 2.15 2.15", "159 In2GaZn 159 0.9 2.49 2.49", "160 In2Ga 160 0.5 1.87 1.57", "161 InGaZn 161 0.8 2.51 1.48", "162 InGaZn 162 1.6 0.38 0.38", "163 InGaZn 155 1.5 0.70 1.44", "164 InGaZn 164 1.3 0.38 0.00", "165 In2Zn 165 0.7 1.70 1.31", "166 InGa2Zn 166 1.1 2.64 2.64", "167 In4 167 0.6 1.81 1.81"], "after_a_plain_relaxation": {"mean_eV": 1.86, "standard_deviation_eV": 0.77, "mean_by_metals_eV": {"In3Zn": "1.45 at 5 sites", "InGaZn": "1.66 at 13 sites", "InZn3": "1.75 at 5 sites", "In2Zn2": "1.77 at 4 sites", "InGa2": "1.89 at 3 sites", "InGa2Zn": "1.93 at 6 sites", "In2GaZn": "1.93 at 10 sites", "InGaZn2": "1.94 at 8 sites", "Ga2Zn": "2.13 at 9 sites", "In2Ga": "2.22 at 13 sites"}}}, "O_whose_plain_relaxation_failed_or_spanned_the_cell": {"GaZn2": 1}, "cell's_gap_eV": {"r²SCAN": 1.48, "HSE06": 2.6, "DD-PBE0": 3.58, "HISS": 3.5, "HSE06, relaxed": 2.66}, "lowest_at_charge_+2": [{"site": "O 164 (InGaZn)", "its_metals_in_the_perfect_film_(and_how_many_O_each_has)": "Ga at 1.82 Å (4 O), Zn at 1.91 Å (4 O), In at 2.11 Å (6 O)", "film's_change": {"furthest_move": "Zn by 1.81 Å", "move_over_0.5_Å": "3 Zn, 2 Ga, 3 O and 1 In", "bonds_broken": "2 In–O, 2 Ga–O and 5 Zn–O", "bonds_made": "2 In–O, 2 Ga–O and 6 Zn–O"}, "atoms_within_3.5_Å_xyz": "O -1.16 0.97 1.57; In -0.57 -2.21 0.25; O 1.49 -2.00 -0.25; Ga 0.55 1.29 2.11; O 1.59 -0.17 2.15; O -0.87 -1.74 -1.85; O 0.96 2.59 0.78; O -0.34 1.34 -2.54; Zn 0.20 -0.70 -3.01; Zn -0.14 2.96 -1.03; O -1.14 -1.95 2.30; O -2.85 -1.59 0.17; In -2.74 -0.46 1.92; In 3.03 -1.18 1.03; O 3.37 0.57 -0.07", "formation_energy_eV": {"r²SCAN": 1.82, "HSE06": 1.96, "DD-PBE0": 2.8, "HSE06, relaxed": 2.02}, "notes": ["Here or in a minimum beside it the film itself has relaxed for good, for which 0.05 eV, from the search, was added to every method's energy."]}, {"site": "O 164 (InGaZn)", "its_metals_in_the_perfect_film_(and_how_many_O_each_has)": "Ga at 1.82 Å (4 O), Zn at 1.91 Å (4 O), In at 2.11 Å (6 O)", "film's_change": {"furthest_move": "Zn by 1.73 Å", "move_over_0.5_Å": "2 Zn, 2 Ga, 2 O and 1 In", "bonds_broken": "2 In–O, 2 Ga–O and 3 Zn–O", "bonds_made": "1 In–O, 2 Ga–O and 5 Zn–O"}, "formation_energy_eV": {"r²SCAN": 1.89, "HSE06": 2.01, "DD-PBE0": 2.85, "HSE06, relaxed": 2.07}, "notes": ["Here or in a minimum beside it the film itself has relaxed for good, for which 0.05 eV, from the search, was added to every method's energy."]}, {"site": "O 130 (GaZn2)", "its_metals_in_the_perfect_film_(and_how_many_O_each_has)": "Ga at 1.83 Å (4 O), Zn at 1.97 Å (4 O), Zn at 2.02 Å (4 O)", "film's_change": {"furthest_move": "Ga by 1.49 Å", "move_over_0.5_Å": "4 Ga, 3 Zn, 9 O and 1 In", "bonds_broken": "4 In–O, 2 Ga–O and 2 Zn–O", "bonds_made": "1 In–O, 2 Ga–O and 5 Zn–O"}, "atoms_within_3.5_Å_xyz": "O 0.66 -1.90 -0.63; Zn -0.20 -1.94 1.08; O -2.03 0.60 -1.55; O -2.13 -1.45 0.95; Ga -2.63 -0.95 -0.76; O 0.19 2.71 -1.22; O -0.81 0.86 2.86; Ga -1.61 2.39 -1.15; Zn 1.55 2.69 0.18; Ga 0.13 -1.98 -2.43; O 0.58 -1.68 2.80; Ga 2.47 -2.17 -0.63; O 3.02 1.44 0.12; O -1.72 -2.31 -1.89; O -2.01 2.79 0.58", "notes": ["Converging it again in HSE06 moved an atom by 0.9 Å, to another structure, so that has no value."]}], "lowest_at_charge_0,_from_216_starts": [{"site": "O 165 (In2Zn)", "trapped_electrons": {"of_the_highest_filled_level": "In with 3 O has 23% (and gains 0.66 e), In with 4 O has 17% (and gains 0.47 e)", "closest_of_those_metals": "In–In at 2.75 Å, against 3.32 in the perfect film"}, "film's_change": {"furthest_move": "Zn by 0.68 Å", "move_over_0.5_Å": "1 Zn"}, "atoms_within_3.5_Å_xyz": "In 1.55 0.72 0.42; In 0.51 -1.17 -1.29; Zn -2.39 0.75 0.92; O -1.23 -0.65 -2.45; O -1.38 0.64 2.48; O -0.74 2.51 -1.54; O -0.37 -2.98 -0.49; O 1.33 2.15 1.96; O 1.30 -0.04 -2.93; O 2.32 1.94 -1.15; O -3.38 -0.05 -0.44; O 3.00 -0.46 1.56", "formation_energy_eV": {"r²SCAN": 2.75, "HSE06": 2.52, "DD-PBE0": 2.57, "HISS": 2.87, "HSE06, relaxed": 2.52}}, {"site": "O 162 (InGaZn)", "trapped_electrons": {"of_the_highest_filled_level": "In with 4 O has 21% (and gains 0.62 e), Zn with 3 O has 16% (and gains 0.38 e)", "closest_of_those_metals": "In–Zn at 2.65 Å, against 3.59 in the perfect film"}, "film's_change": {"furthest_move": "O by 1.50 Å", "move_over_0.5_Å": "8 O and 4 Zn", "bonds_broken": "2 In–O and 7 Zn–O", "bonds_made": "2 In–O, 1 Ga–O and 6 Zn–O"}, "atoms_within_3.5_Å_xyz": "O 0.15 -0.19 1.62; Ga 1.61 0.49 0.77; Zn -1.76 0.44 0.88; O 1.11 1.63 -0.61; O -1.80 0.28 -1.14; In -0.96 -1.61 -1.47; O 1.00 -0.95 -2.21; In -0.92 2.27 -1.27; O 2.95 -0.63 0.21; O -1.53 2.46 0.87; O -2.02 -2.25 0.22; Ga -0.49 -0.46 3.34", "formation_energy_eV": {"r²SCAN": 2.74, "HSE06": 2.44, "DD-PBE0": 2.49, "HISS": 2.75, "HSE06, relaxed": 2.44}}], "level_(+2/0)_from_the_conduction_edge_eV": {"r²SCAN": 0.46, "HSE06": 0.24, "DD-PBE0": -0.15, "HISS": -0.04, "HSE06, relaxed": 0.21}, "methods_agree_on_its_sign": false, "notes": ["The defect was undone at 49 minima of charge +2, and gains of up to 0.74 eV were added back at 15 of all 540.", "In the search's r²SCAN a refused minimum lay 0.28 eV (18% of the long-range barrier) under the lowest site, in a film that had relaxed for good, with the gain that was then known added back. It wasn't kept, as its own or a neighbouring minimum's test found a still lower film, though it may not have taken all that gain."], "run_times": ["rough r²SCAN relaxations of a search, in our DFT code, 92 runs (167 atoms): 102 to 1,196 s each on 4 vCPUs (AMD EPYC, Intel Xeon).", "relaxations with a learned potential, and not DFT, 2 runs (167 atoms): 76 to 97 s each on one shared H100.", "anneals by molecular dynamics, and relaxations with a learned potential, and not DFT, 2 runs (167 atoms): 284 to 351 s each on one shared H100.", "r²SCAN single points at the search's sites, with the search for lower states, in our DFT code, 7 runs (167 atoms): 48 to 340 s each on one H200.", "r²SCAN single points at the search's sites, with the search for lower states, in our DFT code (167 atoms): 13 s on one H100.", "rough r²SCAN relaxations of a search, in our DFT code, 4 runs (167 atoms): 34 to 53 s each on one H100.", "rough r²SCAN relaxations of a search, in our DFT code, 23 runs (167 atoms): 26 to 65 s each on one H200.", "r²SCAN relaxation and single point, in our DFT code, 10 runs (167 to 168 atoms): 13 to 17 s each on one H200.", "single points in HSE06, DD-PBE0, HISS, with the search for lower states, in our DFT code, 17 runs (167 to 168 atoms): 36 to 55 s each on one H200.", "HSE06 relaxation and single point, in our DFT code, 10 runs (167 to 168 atoms): 19 to 25 s each on one H200.", "rough r²SCAN relaxations of a search, in our DFT code (168 atoms): 44 s on 8 vCPUs (AMD EPYC).", "single points in r²SCAN, HSE06, DD-PBE0, HISS, with the search for lower states, in our DFT code (168 atoms): 123 s on one H200.", "single points in HSE06, with the search for lower states, in our DFT code (168 atoms): 37 s on one H200.", "the whole cell's rough r²SCAN force constants, by finite differences, in our DFT code, 14 runs (167 atoms): 117 to 212 s each on one H200.", "r²SCAN saddle search and single point, in our DFT code, 7 runs (167 atoms): 14 to 19 s each on one H200.", "HSE06 saddle search and single point, in our DFT code, 7 runs (167 atoms): 27 to 35 s each on one H200.", "the molecule O₂ in each method, in our DFT code (2 atoms): 69 s on one H200.", "r²SCAN saddle search and single point, in our DFT code, 2 runs (167 atoms): 246 to 596 s each on 8 vCPUs (AMD EPYC, Intel Xeon).", "single points in HSE06, DD-PBE0, HISS, with the search for lower states, in our DFT code, 2 runs (167 atoms): 42 to 48 s each on one H100.", "HSE06 saddle search and single point, in our DFT code, 2 runs (167 atoms): 31 to 39 s each on one H100.", "the whole cell's rough r²SCAN force constants, by finite differences, in our DFT code, 2 runs (167 atoms): 136 to 161 s each on one H100."]}